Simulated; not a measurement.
{"film": "hydrogenated amorphous silicon, with 10% H", "guest": "Mn", "charge": "+1", "method": "Plane-wave PAW DFT in our DFT code, at Γ, in fixed periodic cells with one added atom of the guest. Many starts were proposed by a learned potential, and r²SCAN found every structure here, with a cutoff of 330 eV, coarse grids and a held total spin. Energies are single points at those structures, with a free spin and the program's search for lower electronic states, in r²SCAN, r²SCAN+rVV10 and PBEsol at 570 eV, and in HSE06 and DD-PBE0 at 510 eV. (The cutoffs are smooth, and the program's warnings quote their upper ends, 10% higher.) Another method may prefer another site, spin or path than r²SCAN's. DD-PBE0 is PBE0 with 1/ε∞ of exact exchange, here 0.09. A full shell with a wide gap was tested for a magnetic state only in r²SCAN. There is no spin–orbit coupling, and no thermal or zero-point term. A cell's highest filled and lowest empty Kohn–Sham levels are given where they lie at the guest, shifted for its images, which can put them outside the gap.", "cells": "The film is modelled by 6 periodic cells, with no surface, which were chosen from 20 for a low energy, a wide gap and few dangling bonds. First learned NEP potentials quenched them from the melt at a median rate of about 20 K/ps and a chosen density, with springs against gas molecules, and the learned PET-MAD-S 1.6 annealed those. r²SCAN, in an earlier build of our DFT code, then aged each by keeping whichever of over 100 local disturbances lowered it, and r²SCAN+rVV10 relaxed it to zero stress. This record uses 3 of them.", "check_against_measurements": "This has only loose comparisons, with trap-limited diffusion in amorphous silicon without hydrogen. r²SCAN's barriers of Cu⁺, Ag⁺ and Li⁺ are 9%, 27% and 41% under those, and neutral Au's is 29% over. In the method's main check, which it missed, singly charged ions' barriers in SiO₂ and As₂Se₃ were about a quarter too low.", "known_errors": "Cells' barriers scatter by a median 21% of their mean. A missed chain leaves a barrier too high, and a missed site too low. Searched twice as hard from another seed, 11 barriers under 2.8 eV moved by a mean of 7% (37% at worst). Higher ones are usually too high: 11 moved by a mean of 12% (39% at worst), mostly downwards. The RPA, at r²SCAN's structures, differed from 113 full shells' barriers by a mean of 4%, and VASP's r²SCAN from 14 barriers by 1%. In cells four times as large, 9 barriers at charge +1 moved by a mean of 1.4%, and 3 other saddles weren't found again. Real films have rarer and deeper traps, and other defects, than a few small cells do.", "film_alone": {"atoms_in_a_cell": {"H": 12, "Si": 108}, "density_g_per_cm3": 2.16, "r²SCAN_permittivity_at_Γ_as_a_median_of_three_cells": {"static": 11.52, "optical": 11.04}, "gap_at_Γ_eV": {"r²SCAN": 1.27, "r²SCAN+rVV10": 1.26, "PBEsol": 1.04, "HSE06": 1.65, "DD-PBE0": 1.51}}, "definitions": "A cell's barrier is the highest top on the lowest chain of hops found that takes the guest from its lowest site to a site at least 10 Å away, and counts from the lowest site. The search, in r²SCAN, pulled the guest from the low sites in many directions, ran elastic bands between some of them, converged the saddles that mattered, and relaxed to both sides of each. The other methods were run only at the first site and r²SCAN's one or two highest tops, so they can miss their own highest. It's that atom's own barrier, with no field and no other defect. The charge is the whole cell's, and the barrier has no correction for its images. The film's strain energy is that of its atoms as they stand, with the guest taken away, over the untouched film. Its lasting change compares the last site with the first, each emptied and relaxed. Two of the film's atoms count as bonded up to 0.33 Å over their covalent radii's sum, unless both are Si, Ge, B or P and they share two or more N, O or C neighbours. A bond is listed as broken or made only if their distance also changes by over 0.5 Å, and a metal's contacts with metals, Si or Ge aren't listed.", "this_charge's_mean_energy_over_the_stablest_at_mid-gap_eV": {"r²SCAN": 0.33, "HSE06": 0.33}, "mean_barrier_eV": {"r²SCAN": 1.12, "r²SCAN+rVV10": 1.1, "PBEsol": 0.94, "HSE06": 1.12, "DD-PBE0": 1.02}, "methods_spread_percent_of_r²SCAN's": 16, "methods_agree_on_the_cells'_order": false, "rates": {"about": "log₁₀ of the rate a second of such a move, from each method's mean barrier, with an assumed prefactor of 10¹³ a second, no field, and the film and the charge unchanged. An error of 0.2 eV is 1.5 powers of ten at 400 °C.", "100 °C": {"r²SCAN": -2.1, "r²SCAN+rVV10": -1.9, "PBEsol": 0.3, "HSE06": -2.1, "DD-PBE0": -0.8, "r²SCAN's_slowest_and_fastest_cells": [-5.3, 1.3]}, "400 °C": {"r²SCAN": 4.6, "r²SCAN+rVV10": 4.8, "PBEsol": 6.0, "HSE06": 4.6, "DD-PBE0": 5.4, "r²SCAN's_slowest_and_fastest_cells": [2.8, 6.5]}}, "by_cell": {"cell 1": {"search": "97 pulls and 10 bands met 59 sites and 3 converged saddles, in 6,808 force calls, of which the last 4,399 gained little or nothing.", "barrier_eV": {"r²SCAN": 1.36, "r²SCAN+rVV10": 1.36, "PBEsol": 1.2, "HSE06": 1.27, "DD-PBE0": 1.25}, "r²SCAN": {"lowest_site": {"film's_bonds_changed": {"broken": {"Si–Si": 1}}, "neighbours_Å": "Si 2.42, Si 2.50, Si 2.59, Si 2.60, Si 2.62, Si 2.63, Si 2.73", "cell's_moment_μB": 4.0, "guest's_Hirshfeld_moment_μB": 3.62, "film's_strain_energy_eV": 0.81, "atoms_within_3.6_Å_of_the_guest_xyz": "Si 1.64 -1.46 -1.00; Si -0.07 1.05 2.26; Si -1.28 -1.46 -1.71; Si 0.52 2.08 -1.47; Si -0.56 -1.38 2.16; Si -2.39 -1.06 0.30; Si -0.57 2.61 0.54; Si -0.74 0.45 -3.00; Si 0.18 -3.27 -1.45"}, "highest_top": {"distance_from_the_lowest_site_Å": 9.3, "film's_bonds_changed_since_then": {"broken": {"Si–Si": 1}, "made": {"Si–Si": 1}}, "neighbours_Å": "Si 2.35, Si 2.40, Si 2.45, Si 2.60, Si 2.75, Si 2.76, Si 2.79, Si 2.97", "cell's_moment_μB": 4.0, "guest's_Hirshfeld_moment_μB": 3.58, "highest_filled_level": {"over_the_film's_valence_edge_eV": 0.11, "share_on_the_guest": 0.25}, "film's_strain_energy_eV": 0.77, "atoms_within_3.6_Å_of_the_guest_xyz": "Si -0.43 0.31 -2.29; Si 1.52 1.76 -0.61; Si -0.27 0.21 2.43; Si -1.10 -1.83 -1.47; Si 0.63 -2.67 -0.04; Si 0.55 2.27 1.47; Si 1.29 -1.53 1.95; Si -2.45 -0.29 1.64; Si -2.79 -2.07 0.16; Si -2.38 1.61 -1.95; Si -3.22 1.35 0.25"}, "hops": [{"top_eV": 0.5, "top_is": "the highest point of a pull or a band, as no saddle converged", "neighbours_at_the_top_Å": "Si 2.35, Si 2.44, Si 2.59, Si 2.86, Si 2.95", "next_site_eV": 0.32, "neighbours_there_Å": "Si 2.49, Si 2.50, Si 2.61, Si 2.94, Si 2.94, Si 3.00", "guest_moves_Å": 2.4, "film's_largest_move_Å": 0.5}, {"top_eV": 0.78, "top_is": "the highest point of a pull or a band, as no saddle converged", "neighbours_at_the_top_Å": "Si 2.49, Si 2.54, Si 2.87, Si 2.90, Si 3.08", "next_site_eV": 0.35, "neighbours_there_Å": "Si 2.36, Si 2.54, Si 2.57, Si 2.64, Si 2.65", "guest_moves_Å": 2.1, "film's_largest_move_Å": 0.3}, {"top_eV": 0.83, "top_is": "the highest point of a pull or a band, as no saddle converged", "neighbours_at_the_top_Å": "Si 2.34, Si 2.46, Si 2.47, Si 2.50, Si 2.51, Si 2.60", "next_site_eV": 0.68, "neighbours_there_Å": "Si 2.33, Si 2.42, Si 2.46, Si 2.48, Si 2.74, Si 2.82, Si 2.89", "guest_moves_Å": 2.6, "film's_largest_move_Å": 0.7, "lesser_sites_passed": 1}, {"top_eV": 1.32, "neighbours_at_the_top_Å": "Si 2.35, Si 2.43, Si 2.45, Si 2.55, Si 2.78, Si 2.91, Si 2.95, Si 3.04", "next_site_eV": 0.68, "neighbours_there_Å": "Si 2.41, Si 2.41, Si 2.52, Si 2.57, Si 2.62, Si 2.71, Si 2.71, Si 2.80, Si 3.08", "guest_moves_Å": 4.5, "film's_largest_move_Å": 0.6, "lesser_sites_passed": 1}, {"top_eV": 1.26, "neighbours_at_the_top_Å": "Si 2.33, Si 2.42, Si 2.43, Si 2.66, Si 2.74, Si 3.05", "next_site_eV": 1.0, "neighbours_there_Å": "Si 2.43, Si 2.44, Si 2.52, Si 2.55, Si 2.60, Si 2.65, Si 2.70, Si 3.05", "guest_moves_Å": 2.6, "film's_largest_move_Å": 0.2}, {"top_eV": 1.36, "neighbours_at_the_top_Å": "Si 2.35, Si 2.40, Si 2.45, Si 2.60, Si 2.75, Si 2.76, Si 2.79, Si 2.97", "next_site_eV": 1.04, "neighbours_there_Å": "Si 2.51, Si 2.55, Si 2.60, Si 2.62, Si 2.79, Si 2.83, Si 2.89", "guest_moves_Å": 4.7, "film's_largest_move_Å": 0.2, "lesser_sites_passed": 1}], "film's_bonds_changed_at_the_end": {"made": {"Si–Si": 1}}, "lasting_change_in_the_film_eV": 0.0}}, "cell 2": {"search": "84 pulls and 12 bands met 59 sites and 1 converged saddles, in 6,892 force calls, of which the last 4,470 gained little or nothing.", "barrier_eV": {"r²SCAN": 0.87, "r²SCAN+rVV10": 0.85, "PBEsol": 0.87, "HSE06": 0.79, "DD-PBE0": 0.8}, "r²SCAN": {"lowest_site": {"film's_bonds_changed": "none", "neighbours_Å": "H 1.85, Si 2.34, Si 2.43, Si 2.52, Si 2.58, Si 2.80, Si 2.81", "cell's_moment_μB": 4.0, "guest's_Hirshfeld_moment_μB": 3.48, "lowest_empty_level": {"over_the_film's_valence_edge_eV": 0.62, "share_on_the_guest": 0.31}, "film's_strain_energy_eV": 0.53, "atoms_within_3.6_Å_of_the_guest_xyz": "H -0.52 1.48 0.97; Si 1.72 0.70 -1.42; Si -1.53 -1.87 -0.30; Si -0.86 1.73 -1.63; Si 0.65 -2.31 0.95; Si 0.19 1.24 2.34; Si 1.71 -0.53 2.15; Si -2.54 0.12 -1.18"}, "highest_top": {"distance_from_the_lowest_site_Å": 8.0, "film's_bonds_changed_since_then": "none", "neighbours_Å": "Si 2.30, Si 2.53, Si 2.55, Si 2.67, Si 2.75, Si 2.78, Si 2.81, Si 3.04", "cell's_moment_μB": 4.0, "guest's_Hirshfeld_moment_μB": 3.62, "highest_filled_level": {"over_the_film's_valence_edge_eV": 0.27, "share_on_the_guest": 0.34}, "film's_strain_energy_eV": 0.35, "atoms_within_3.6_Å_of_the_guest_xyz": "Si 2.19 0.63 0.27; Si -1.11 1.59 1.62; Si -2.47 -0.26 0.57; Si 0.55 2.59 0.39; Si 1.85 0.07 -2.03; Si -1.59 -2.21 -0.56; Si 1.89 -1.63 1.30; Si 0.70 -2.95 -0.26; Si -0.79 0.20 3.45"}, "hops": [{"top_eV": 0.59, "top_is": "the highest point of a pull or a band, as no saddle converged", "neighbours_at_the_top_Å": "Si 2.30, Si 2.47, Si 2.52, Si 2.74, Si 2.91, Si 2.97, Si 3.09", "next_site_eV": 0.1, "neighbours_there_Å": "Si 2.46, Si 2.47, Si 2.54, Si 2.69, Si 2.73, Si 2.90", "guest_moves_Å": 2.4, "film's_largest_move_Å": 0.4}, {"top_eV": 0.68, "top_is": "the highest point of a pull or a band, as no saddle converged", "neighbours_at_the_top_Å": "Si 2.32, Si 2.34, Si 2.39, Si 2.41, Si 2.59, Si 3.02", "next_site_eV": 0.21, "neighbours_there_Å": "Si 2.35, Si 2.49, Si 2.50, Si 2.66, Si 2.74, Si 2.79, Si 2.79, Si 2.81", "guest_moves_Å": 4.3, "film's_largest_move_Å": 0.5, "lesser_sites_passed": 1}, {"top_eV": 0.87, "top_is": "the highest point of a pull or a band, as no saddle converged", "neighbours_at_the_top_Å": "Si 2.30, Si 2.53, Si 2.55, Si 2.67, Si 2.75, Si 2.78, Si 2.81, Si 3.04", "next_site_eV": 0.31, "neighbours_there_Å": "Si 2.37, Si 2.42, Si 2.53, Si 2.54, Si 2.63, Si 2.84, Si 3.08", "guest_moves_Å": 4.5, "film's_largest_move_Å": 0.4, "lesser_sites_passed": 2}, {"top_eV": 0.86, "top_is": "the highest point of a pull or a band, as no saddle converged", "neighbours_at_the_top_Å": "Si 2.29, Si 2.37, Si 2.51, Si 2.62, Si 2.68, Si 2.71", "next_site_eV": 0.4, "neighbours_there_Å": "Si 2.36, Si 2.46, Si 2.50, Si 2.51, Si 2.56, Si 2.57, Si 2.68, Si 2.92", "guest_moves_Å": 3.3, "film's_largest_move_Å": 0.4, "lesser_sites_passed": 1}, {"top_eV": 0.76, "top_is": "the highest point of a pull or a band, as no saddle converged", "neighbours_at_the_top_Å": "Si 2.30, Si 2.40, Si 2.43, Si 2.65, Si 2.68", "next_site_eV": 0.53, "neighbours_there_Å": "Si 2.42, Si 2.47, Si 2.54, Si 2.63, Si 2.73, Si 2.85, Si 2.90", "guest_moves_Å": 2.1, "film's_largest_move_Å": 0.2}], "film's_bonds_changed_at_the_end": "none", "lasting_change_in_the_film_eV": 0.0}}, "cell 3": {"search": "136 pulls and 11 bands met 95 sites and 5 converged saddles, in 9,480 force calls, of which the last 4,567 gained little or nothing.", "barrier_eV": {"r²SCAN": 1.13, "r²SCAN+rVV10": 1.11, "PBEsol": 0.74, "HSE06": 1.3, "DD-PBE0": 1.01}, "r²SCAN": {"lowest_site": {"film's_bonds_changed": {"broken": {"Si–Si": 5}, "made": {"Si–Si": 4}}, "neighbours_Å": "H 1.87, Si 2.41, Si 2.46, Si 2.56, Si 2.64", "cell's_moment_μB": 4.0, "guest's_Hirshfeld_moment_μB": 3.91, "film's_strain_energy_eV": -0.56, "atoms_within_3.6_Å_of_the_guest_xyz": "H -1.62 0.32 -0.89; Si 1.07 -1.53 -1.53; Si 2.38 -0.60 0.16; Si 0.05 2.18 1.35; Si -0.53 0.02 2.59; Si 0.55 3.03 -0.93; Si -2.90 0.42 -1.73; Si 1.10 0.03 -3.31"}, "highest_top": {"distance_from_the_lowest_site_Å": 9.3, "film's_bonds_changed_since_then": "none", "neighbours_Å": "Si 2.34, Si 2.35, Si 2.41, Si 2.46, Si 2.56, Si 2.79", "cell's_moment_μB": 4.0, "guest's_Hirshfeld_moment_μB": 3.48, "film's_strain_energy_eV": -0.37, "atoms_within_3.6_Å_of_the_guest_xyz": "Si 0.36 -0.75 -2.19; Si -0.53 0.92 2.10; Si 0.57 -1.43 1.85; Si -1.66 0.85 -1.60; Si -0.92 2.38 0.11; Si 2.33 0.70 -1.38; Si 1.15 2.73 -0.98; Si -0.50 -3.16 0.57; Si 2.84 -1.74 1.22; Si 0.22 -3.09 -1.75"}, "hops": [{"top_eV": 0.94, "top_is": "the highest point of a pull or a band, as no saddle converged", "neighbours_at_the_top_Å": "H 1.79, Si 2.53, Si 2.95", "next_site_eV": 0.54, "neighbours_there_Å": "H 1.84, Si 2.35, Si 2.50, Si 2.51, Si 2.61, Si 2.92", "guest_moves_Å": 2.8, "film's_largest_move_Å": 0.4, "lesser_sites_passed": 2}, {"top_eV": 0.98, "neighbours_at_the_top_Å": "Si 2.34, Si 2.38, Si 2.53, Si 2.54, Si 2.83, Si 2.90", "next_site_eV": 0.52, "neighbours_there_Å": "Si 2.38, Si 2.50, Si 2.57, Si 2.68, Si 2.75, Si 2.80, Si 2.96, Si 3.01", "guest_moves_Å": 3.2, "film's_largest_move_Å": 0.4, "lesser_sites_passed": 2}, {"top_eV": 0.96, "top_is": "the highest point of a pull or a band, as no saddle converged", "neighbours_at_the_top_Å": "Si 2.35, Si 2.51, Si 2.60, Si 2.67, Si 2.77, Si 2.98, Si 3.00, Si 3.08", "next_site_eV": 0.55, "neighbours_there_Å": "Si 2.44, Si 2.57, Si 2.59, Si 2.62, Si 2.76, Si 2.77, Si 2.83, Si 2.97", "guest_moves_Å": 3.6, "film's_largest_move_Å": 0.4, "lesser_sites_passed": 2}, {"top_eV": 1.13, "neighbours_at_the_top_Å": "Si 2.34, Si 2.35, Si 2.41, Si 2.46, Si 2.56, Si 2.79", "next_site_eV": 0.66, "neighbours_there_Å": "Si 2.48, Si 2.53, Si 2.57, Si 2.63, Si 2.68, Si 2.79, Si 2.79", "guest_moves_Å": 4.2, "film's_largest_move_Å": 0.2, "lesser_sites_passed": 2}], "film's_bonds_changed_at_the_end": "none", "lasting_change_in_the_film_eV": 0.0}}}, "doubts": ["Some of these results are doubtful; see the notes after them."], "notes_on_the_results": {"doubts": ["The highest top in cell 2 is the highest point of a pull or a band, as no saddle converged, so it's rough, and more often too high than too low."]}, "run_times": ["further relaxations at one charge, in r²SCAN at the searches' cutoff, in our DFT code, 3 runs (121 atoms): 229 to 282 s each on one H100.", "a stretch of the search for hops, in r²SCAN at the searches' cutoff, in our DFT code, 3 runs (121 atoms): 1,375 to 1,943 s each on one H100.", "single points in r²SCAN, with the search for lower states, in our DFT code, 10 runs (120 to 121 atoms): 183 to 933 s each on 8 vCPUs (AMD EPYC 9755).", "single points in r²SCAN, then r²SCAN+rVV10, then PBEsol, with the search for lower states, in our DFT code, 9 runs (121 atoms): 260 to 511 s each on 8 vCPUs (AMD EPYC 9755).", "single points in HSE06, then DD-PBE0, with the search for lower states, in our DFT code, 9 runs (121 atoms): 28 to 36 s each on one H100.", "relaxations of the film with the guest taken out, in r²SCAN at the searches' cutoff, in our DFT code, 3 runs (120 atoms): 1,601 to 2,454 s each on 4 vCPUs (AMD EPYC 9755).", "bands that could complete a lower chain, in r²SCAN at the searches' cutoff, in our DFT code, 2 runs (121 atoms): 79 to 105 s each on one H100."]}